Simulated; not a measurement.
{"formula": "BaIn2Se2S2", "space_group": "Cccm", "property": "electronic permittivity and Born charges", "method": {"name": "HSE06 perturbation theory, with the ions held, on the structure from r²SCAN+rVV10", "program": "dft", "known_error": "In our tests of HSE06 on 19 crystals without moments, the electronic permittivity was typically 2% from the measured one, and at worst 35% too low."}, "notes": ["The indices and the reflectance, at normal incidence, hold well below the gap and above the vibrations, and the polarisability is by Clausius and Mossotti's relation. A single permittivity is a mean over directions, and the single index and the reflectance follow from the mean electronic permittivity. The principal indices are listed lowest first, and the birefringence is their spread.", "Tensors have x along a and y in the plane of a and b, and a Born tensor is that of the atom at its site's listed position, with a row for each direction of the field.", "The structure's stability wasn't tested in HSE06.", "The remaining notes are on the crystal's structure and ground state.", "The gap in r²SCAN+rVV10 is typically 20 to 30% too narrow, by our tests."], "caution": "Some of these results are doubtful; see the notes after them.", "values": {"electronic_permittivity": 5.17, "refractive_index": 2.27, "principal_refractive_indices": [2.129, 2.235, 2.443], "birefringence": 0.314, "reflectance_below_the_gap": 0.151, "electronic_polarisability_Å3_per_formula_unit": 28.7, "electronic_permittivity_tensor": [[5.97, 0, 0], [0, 4.53, 0], [0, 0, 5.0]], "born_charges_e": [{"site": "Ba", "mean": 2.69, "tensor": [[2.06, 0, 0], [0, 3.05, 0], [0, 0, 2.95]]}, {"site": "In", "mean": 2.73, "tensor": [[3.7, 0.18, 0], [0, 2.07, 0], [0, 0, 2.42]]}, {"site": "Se", "mean": -1.91, "tensor": [[-2.18, -0.28, 0], [-0.36, -1.45, 0], [0, 0, -2.11]]}, {"site": "S", "mean": -2.16, "tensor": [[-2.55, -0.11, 0], [-0.24, -2.15, 0], [0, 0, -1.79]]}]}, "structure": {"cell": {"a": 6.68, "b": 11.146, "c": 11.118}, "sites": [["Ba", "4a", 0, 0, 0.25], ["In", "8l", 0.0035, 0.2711, 0], ["Se", "8k", 0.25, 0.25, 0.3236], ["S", "8l", 0.2212, 0.0834, 0]], "relaxed_in": "r²SCAN+rVV10", "starting_structure": "a calculated one, made by putting other elements into a structure from the Materials Project or the Crystallography Open Database and relaxing it with the learned potential PET-OMat"}, "ground_state": {"method": "r²SCAN+rVV10", "program": "dft", "energy_above_hull_meV_per_atom": 13, "magnetic_order": "none"}, "notes_on_the_results": {"notes": ["Those differ slightly, which adds to the error of any difference between the runs, and can by itself fail a check.", "The field's k-mesh was a little too coarse. So HSE06's response is corrected by two thirds of the change that r²SCAN shows from that mesh to a converged one, since HSE06's electronic permittivity changed by about that share in our tests. Uncorrected, the mean electronic permittivity is 5.06."]}, "run_times": {"this_property": ["HSE06 single point (14 atoms, 16 k-points): 9 s on 16 vCPUs (AMD EPYC).", "HSE06 DFPT permittivity and Born charges with their ground state (14 atoms, 16 k-points): 12 min on 32 vCPUs (Intel Xeon).", "r²SCAN DFPT permittivity and Born charges with their ground state (14 atoms, 16 k-points): 42 s on 16 vCPUs (AMD EPYC).", "r²SCAN DFPT permittivity and Born charges with their ground state (14 atoms, 48 k-points, further k-points of its own for the field's response): 40 s on 16 vCPUs (AMD EPYC).", "Together these used 6.8 vCPU-hours."]}}